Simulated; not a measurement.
{"formula": "Cd2MnPuO6", "space_group": "R-3", "property": "magnetic ground state among collinear orders", "method": {"name": "r²SCAN+U (U = 1.7 eV on Mn and 1 eV on Pu)", "program": "dft", "known_error": "On oxides and halides with a U in our tests, it told rightly whether a magnet has a net moment or is an antiferromagnet in 158 of 184, missed measured ordered moments by 0.3 μB on average, and gave an order to 10 of 11 that really have none."}, "notes": ["The moments are spins alone, and a site's is that within a sphere whose radius is about 0.4 of its atom's shortest bond.", "The values with spin–orbit coupling rest on a further run, with no atom moved and the spins started along c. All the others leave it out. A small change in an actinide's spin doesn't show that the coupling matters little.", "The moments on plutonium are the spins alone, without the orbital moment, which opposes the spin and is usually as large or larger. The real moments on plutonium, and their order, may be quite different, or they may vanish.", "In our tests on oxides, the gap in r²SCAN with a U missed measured ones by 0.5 eV on average, and was about as often too wide as too narrow.", "With spin–orbit coupling a gap in r²SCAN+U is usually too narrow, so it needn't be nearer the real one than the gap without."], "caution": "Some of these results are doubtful; see the notes after them.", "values": {"magnetic_order": "ferromagnetic", "kind_of_order_is_decided_in_this_method": false, "net_moment_μB_per_formula_unit": 7.0, "magnetisation_T": 0.65, "site_moments_μB": {"Mn": 2.77, "Pu": 3.51, "O": -0.04}, "with_spin_orbit": {"sizes_of_spin_moments_μB": {"Mn": 2.77, "Pu": 3.33}, "net_spin_moment_μB_per_formula_unit": 6.84}, "without_it_on_the_same_k_points": {"sizes_of_spin_moments_μB": {"Mn": 2.76, "Pu": 3.51}, "net_spin_moment_μB_per_formula_unit": 7.0}, "list_of_orders": [{"order": "parallel spins", "energy_meV_per_magnetic_atom": 0}, {"order": "spins opposed in 1/3 of the Mn–Pu pairs at 3.99 Å and 2/3 of the Mn–Mn pairs at 5.47 Å", "energy_meV_per_magnetic_atom": 2.1}, {"order": "spins opposed in 1/6 of the Mn–Pu pairs at 3.99 Å and 1/3 of the Mn–Mn pairs at 5.47 Å", "energy_meV_per_magnetic_atom": 2.6}, {"order": "Mn opposed to Pu (spins opposed in all of the Mn–Pu pairs at 3.99 Å and none of the Mn–Mn pairs at 5.47 Å)", "energy_meV_per_magnetic_atom": 23}]}, "structure": {"cell": {"a": 5.467, "c": 14.632}, "sites": [["Cd", "6c", 0, 0, 0.2747], ["Mn", "3a", 0, 0, 0], ["Pu", "3b", 0, 0, 0.5], ["O", "18f", -0.0196, 0.3877, 0.2589]], "relaxed_in": "r²SCAN+U (U = 1.7 eV on Mn and 1 eV on Pu)", "starting_structure": "a calculated one from the Alexandria database"}, "ground_state": {"method": "r²SCAN+U", "program": "dft", "energy_above_hull_meV_per_atom": 123}, "notes_on_the_results": {"notes": ["By their coarse meshes of k-points, the list's energies can be several meV off.", "The magnetic order is undecided, since the lowest states are too close to rank with confidence. One of them has opposed spins and no net moment, and the values are for another. The pairs that O bridges at over 140° are Mn–O–Pu at 3.99 Å (148°).", "This is the lowest state found from seven collinear starts. The list's distances and energies, per Mn or Pu atom, are from rougher runs with fewer k-points, on the structure relaxed from parallel spins. With the two compared states relaxed and with the full k-points, the best other state lies within 0.1 meV per Mn or Pu atom of it. The gap depends on the order: in r²SCAN+U and on the same k-points, another state, with opposed spins and no net moment, has a gap that is 0.21 eV wider. The list leaves out further states, from +10.5 up.", "The electrons with a U may settle in several states, and this is the lowest that a search found in this cell."]}}